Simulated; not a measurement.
{"series": "Al(MeCp)* → Al* + (MeCp)* (MeCp is methylcyclopentadienyl, C6H7), on the clean faces of conductors", "what_changes": "the face", "about": "These values are gathered from the members' own records, and the series may have further members that aren't given here. A pair of members is compared in the methods that have both. The methods disagree on it if two put it in opposite orders, each by more than any stated margin, and it's otherwise too close to tell if one is within that margin. Signs are counted likewise. A percentage is null where the mean size is within the margin. Agreement between methods doesn't show that they're right.", "quantities": [{"quantity": "the reaction's energy, in eV", "methods_and_checks": ["Plane-wave PAW DFT. rev-vdW-DF2 made the structures and vibrations, from starts that learned potentials proposed, and r²SCAN+rVV10, optB88-vdW and RPBE are single points on those structures. optB88-vdW is close kin to rev-vdW-DF2, so their agreement shows little, and RPBE has no dispersion, so it binds large fragments too weakly. A star marks what is adsorbed. Each fragment is alone in its cell on a clean face, where a film that grows is crowded and rough. Energies are electronic, with no zero-point energy unless they say so. Against 9 binding energies of H, O and small molecules on Ru, Rh and Ir, derived from measurements, the mean absolute error was 0.33 eV (29% of the mean size) in rev-vdW-DF2, 0.49 (43%) in r²SCAN+rVV10, 0.33 (29%) in optB88-vdW and 0.29 (25%) in RPBE. In rev-vdW-DF2, all of them were too strong. RPBE's error is mostly that of NH₃ and two alkanes, which it binds too weakly or not at all. In rev-vdW-DF2, 7 differences between them of over 0.2 eV (0.61 on average) were 25% off, and 100% had the right sign. So rev-vdW-DF2 missed our pass mark (0.2 eV and 25%, with differences under 50% off and 85% right in sign). Trends between faces are barely tested. No measured case had a halogen, a precursor or a large ligand, or was on Mo or a compound. In all 26 whole reactions that were checked against tabulated enthalpies (of metal halides, carbonyls and RuO₄), all four methods put the way from the gaseous precursor to the film too far uphill, by a mean 1.6 to 1.9 eV a molecule (47% to 57% of the mean size). Their spread doesn't show this error, and how it's shared among the steps is unknown."], "members": [{"member": "Al₃Sc(111)", "rev-vdW-DF2": -0.48, "r²SCAN+rVV10": -0.35, "optB88-vdW": -0.49, "RPBE": 0.06}, {"member": "D0₂₃-ZrAl₃(110)", "rev-vdW-DF2": -0.02, "r²SCAN+rVV10": 0.04, "optB88-vdW": -0.05, "RPBE": 0.08}], "agreement": {"margin": 0.05, "all methods but RPBE": {"on_each_member's_sign": {"agree": 1, "disagree": 0, "too_close_to_tell": 1}, "on_each_pair's_order": {"agree": 1, "disagree": 0}}, "all methods": {"on_each_member's_sign": {"agree": 0, "disagree": 1, "too_close_to_tell": 1}, "on_each_pair's_order": {"agree": 0, "disagree": 0, "too_close_to_tell": 1}}, "r²SCAN+rVV10 against rev-vdW-DF2": {"on_each_member's_sign": {"agree": 1, "disagree": 0, "too_close_to_tell": 1}, "on_each_pair's_order": {"agree": 1, "disagree": 0}, "mean_difference": 0.095, "mean_absolute_difference_as_percent_of_the_mean_size": 38.0, "mean_absolute_difference_in_changes_between_members_as_percent_of_their_mean_size": 15.2}, "optB88-vdW against rev-vdW-DF2": {"on_each_member's_sign": {"agree": 1, "disagree": 0, "too_close_to_tell": 1}, "on_each_pair's_order": {"agree": 1, "disagree": 0}, "mean_difference": -0.02, "mean_absolute_difference_as_percent_of_the_mean_size": 8.0, "mean_absolute_difference_in_changes_between_members_as_percent_of_their_mean_size": 4.3}, "RPBE against rev-vdW-DF2": {"on_each_member's_sign": {"agree": 0, "disagree": 1, "too_close_to_tell": 1}, "on_each_pair's_order": {"agree": 0, "disagree": 0, "too_close_to_tell": 1}, "mean_difference": 0.32, "mean_absolute_difference_as_percent_of_the_mean_size": 128.0, "mean_absolute_difference_in_changes_between_members_as_percent_of_their_mean_size": 95.7}}}, {"quantity": "the barrier, as the rise from the reactants to the highest of them, the top and the products, in eV", "methods_and_checks": ["Plane-wave PAW DFT. rev-vdW-DF2 made the structures and vibrations, from starts that learned potentials proposed, and r²SCAN+rVV10, optB88-vdW and RPBE are single points on those structures. optB88-vdW is close kin to rev-vdW-DF2, so their agreement shows little, and RPBE has no dispersion, so it binds large fragments too weakly. A star marks what is adsorbed. Each fragment is alone in its cell on a clean face, where a film that grows is crowded and rough. Energies are electronic, with no zero-point energy unless they say so. Against 15 barriers of small molecules on Ru, Rh, Ir and NiAl, derived from measurements (three are those of functionals that match molecular beams, one of them RPBE), the mean absolute error was 0.41 eV (46% of the mean size) in rev-vdW-DF2, 0.50 (55%) in r²SCAN+rVV10, 0.35 (39%) in optB88-vdW and 0.16 (18%) in RPBE. On average rev-vdW-DF2 put the 7 from the gas 0.56 eV (77%) too low, the 5 splittings on the surface 0.29 eV (31%) too low and the 3 recombinations 0.28 eV (22%) too high. In rev-vdW-DF2, 29 differences between them of over 0.2 eV (0.87 on average) were 58% off, and 86% had the right sign. So rev-vdW-DF2 missed our pass mark (0.2 eV and 25%, with differences under 50% off and 85% right in sign). RPBE met it. Trends between faces are barely tested. No measured case had a halogen, a precursor or a large ligand, or was on Mo or a silicide. In all 26 whole reactions that were checked against tabulated enthalpies (of metal halides, carbonyls and RuO₄), all four methods put the way from the gaseous precursor to the film too far uphill, by a mean 1.6 to 1.9 eV a molecule (47% to 57% of the mean size). Their spread doesn't show this error, and how it's shared among the steps is unknown."], "members": [{"member": "Al₃Sc(111)", "rev-vdW-DF2": 0.36, "r²SCAN+rVV10": 0.46, "optB88-vdW": 0.31, "RPBE": 0.73}, {"member": "D0₂₃-ZrAl₃(110)", "rev-vdW-DF2": 0.64, "r²SCAN+rVV10": 0.76, "optB88-vdW": 0.63, "RPBE": 0.77}], "agreement": {"margin": 0.05, "all methods but RPBE": {"on_each_member's_sign": {"agree": 2, "disagree": 0}, "on_each_pair's_order": {"agree": 1, "disagree": 0}}, "all methods": {"on_each_member's_sign": {"agree": 2, "disagree": 0}, "on_each_pair's_order": {"agree": 0, "disagree": 0, "too_close_to_tell": 1}}, "r²SCAN+rVV10 against rev-vdW-DF2": {"on_each_member's_sign": {"agree": 2, "disagree": 0}, "on_each_pair's_order": {"agree": 1, "disagree": 0}, "mean_difference": 0.11, "mean_absolute_difference_as_percent_of_the_mean_size": 22.0, "mean_absolute_difference_in_changes_between_members_as_percent_of_their_mean_size": 7.1}, "optB88-vdW against rev-vdW-DF2": {"on_each_member's_sign": {"agree": 2, "disagree": 0}, "on_each_pair's_order": {"agree": 1, "disagree": 0}, "mean_difference": -0.03, "mean_absolute_difference_as_percent_of_the_mean_size": 6.0, "mean_absolute_difference_in_changes_between_members_as_percent_of_their_mean_size": 14.3}, "RPBE against rev-vdW-DF2": {"on_each_member's_sign": {"agree": 2, "disagree": 0}, "on_each_pair's_order": {"agree": 0, "disagree": 0, "too_close_to_tell": 1}, "mean_difference": 0.25, "mean_absolute_difference_as_percent_of_the_mean_size": 50.0, "mean_absolute_difference_in_changes_between_members_as_percent_of_their_mean_size": 85.7}}}]}